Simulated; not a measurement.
{"material": "amorphous Sb₃₆Ge₂₈Se₃₆", "nominal_atomic_percent": {"Ge": 28.0, "Sb": 36.0, "Se": 36.0}, "how_its_cells_were_made": "A learned potential (a NEP) cooled 6 melts of about 100 atoms (starting temperature 1200 K) at 0.7 K/ps, under 0.3 GPa, and another, PET-MAD, annealed them. VASP, in r²SCAN+rVV10 without spin, then relaxed each glass's atoms and volume at 0 K. The melts were cooled under a load, which was chosen to bring six trial glasses near their measured densities. So fast a quench leaves more disorder than a real glass has, and the composition may really crystallise or unmix.", "cell": "Number 1 of 6. One cell's values scatter about the glass's.", "atoms_in_the_cell": {"Ge": 28, "Sb": 36, "Se": 36}, "structure": {"method": "A learned potential's quench, last relaxed in r²SCAN+rVV10 by our DFT code.", "cubic_cell_side_angstrom": 14.246, "positions_angstrom": {"Ge": [[3.33, 8.76, 1.4], [2.62, 8.08, 13.38], [7.34, 13.19, 4.36], [6.03, 5.0, 2.11], [7.87, 9.71, 5.75], [1.07, 9.84, 12.67], [5.95, 3.11, 12.76], [6.48, 6.61, 7.71], [9.71, 2.03, 7.2], [9.24, 4.74, 9.72], [13.65, 6.21, 7.86], [7.04, 4.14, 10.74], [5.85, 7.07, 3.42], [10.25, 11.59, 5.26], [9.51, 14.18, 10.85], [2.35, 11.5, 7.0], [12.73, 9.9, 2.21], [2.27, 10.63, 10.68], [5.42, 11.86, 0.37], [12.63, 8.74, 5.49], [5.46, 0.32, 6.58], [13.47, 12.29, 5.1], [5.72, 9.83, 8.55], [6.4, 1.4, 2.22], [9.2, 7.78, 13.18], [11.18, 6.15, 10.46], [0.61, 11.06, 8.83], [0.95, 13.51, 6.35]], "Sb": [[10.62, 0.27, 0.23], [13.42, 1.85, 3.56], [1.95, 7.07, 2.97], [11.28, 8.57, 9.25], [1.81, 1.32, 4.88], [11.9, 11.5, 0.2], [0.66, 2.83, 7.07], [5.48, 0.79, 11.55], [13.19, 12.22, 10.62], [13.88, 0.43, 8.38], [1.11, 8.45, 5.33], [0.91, 11.71, 0.31], [6.28, 12.08, 9.9], [8.95, 10.89, 0.28], [2.94, 1.08, 10.13], [1.54, 13.73, 12.65], [3.49, 8.57, 9.41], [12.49, 5.11, 1.56], [4.19, 4.42, 0.14], [1.14, 5.9, 13.46], [5.62, 2.98, 7.17], [4.08, 14.19, 13.93], [0.97, 2.01, 14.12], [4.63, 11.1, 12.04], [3.99, 13.21, 8.44], [4.88, 8.23, 11.89], [12.65, 9.74, 12.16], [13.23, 4.4, 10.01], [8.4, 5.04, 0.85], [3.11, 3.43, 8.59], [3.39, 2.01, 1.55], [1.29, 5.98, 10.71], [10.08, 4.23, 4.44], [14.21, 8.43, 9.36], [10.59, 2.7, 12.79], [11.28, 13.98, 7.34]], "Se": [[0.4, 3.94, 2.58], [6.32, 3.31, 3.74], [10.44, 2.68, 9.49], [6.87, 2.05, 9.24], [11.72, 3.12, 6.1], [11.65, 6.19, 3.76], [7.38, 6.22, 12.98], [12.38, 10.81, 6.77], [5.51, 10.18, 6.21], [13.76, 7.97, 1.34], [7.66, 13.51, 6.71], [9.37, 8.28, 1.2], [5.69, 8.57, 1.54], [7.71, 2.58, 0.11], [3.96, 6.85, 4.8], [13.74, 0.45, 1.32], [10.74, 12.33, 9.49], [11.74, 0.42, 12.0], [11.2, 6.55, 12.81], [0.33, 10.84, 3.55], [7.63, 8.45, 8.96], [11.45, 7.13, 6.91], [3.27, 11.22, 1.55], [8.54, 5.23, 7.52], [5.02, 13.88, 4.27], [7.82, 7.42, 4.67], [10.94, 9.44, 3.87], [0.99, 5.91, 6.15], [8.56, 13.41, 13.13], [7.81, 11.04, 3.53], [11.7, 13.25, 3.86], [8.61, 0.48, 3.09], [10.85, 3.03, 2.25], [5.39, 5.51, 9.83], [8.84, 9.87, 12.1], [12.94, 3.66, 12.85]]}}, "density": {"method": "The volume that VASP's r²SCAN+rVV10 gave after the learned potential's quench.", "known_error": "It was about 4% under the measured density in 32 chalcogenide glasses and films.", "g_per_cm3": 5.32}, "thermal_conductivity": {"method": "Calculated by the harmonic theory of Allen and Feldman, in r²SCAN+rVV10 without spin, by our plane-wave PAW DFT code. That relaxed the cell's atoms again at its volume, to 0.003 eV/Å, and found its force constants by perturbation theory, at 300 eV and Γ. They were interpolated to 4×4×4 wavevectors. The long-ranged forces of the Born charges are left out in this cell, where the filled and empty levels at that k-point, which may be a defect's, lie within 0.5 eV, and the levels there are smeared by 0.05 eV. A mode's diffusivity sums its couplings to the others by the heat flux, and we gave that sum's delta function a Gaussian's standard deviation of 0.37 meV, which is four spacings of the lower half of the modes. The modes have Bose–Einstein statistics, and the structure is frozen at every temperature. Anharmonicity, the long free paths of sound waves, any electrons' heat and a film's interfaces are left out.", "known_error": "It usually reads low, and it failed its check on changes. For about 35 chalcogenide glasses and films at room temperature, it gave a median of about 0.75 of the measured value, and 0.6 to 1.15 for eight in ten. Most bulk selenides read about 0.7, as did Ge₂Sb₂Te₅, the best-measured film, while one laboratory's films and two Te-rich glasses mostly read high. It followed the changes among bulk Ge–Ga–Se glasses, but among like tellurides it did worse than assuming none. Other temperatures are unchecked, and many such glasses soften or crystallise below 600 K.", "at_300_k_w_per_m_k": 0.16, "along_x_y_and_z_at_300_k_w_per_m_k": [0.136, 0.187, 0.159], "by_temperature_w_per_m_k": {"100 K": 0.148, "150 K": 0.155, "200 K": 0.158, "250 K": 0.16, "300 K": 0.16, "400 K": 0.161, "500 K": 0.162, "600 K": 0.162}}, "run_times": ["r²SCAN+rVV10 relaxation, perturbation theory and Allen–Feldman sums in our DFT code (100 atoms): 932 s on 16 vCPUs (AMD EPYC)."]}